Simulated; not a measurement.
{"formula": "LaY2MgAu4", "space_group": "R-3m", "property": "orbital make-up of the electronic states", "method": {"name": "r²SCAN, with Löwdin's projections of the states", "program": "our DFT code", "known_error": "In our tests on 61 crystals, our DFT code and VASP agreed within 0.05 eV on a centre and 1 point on a share nine times in ten, but another choice of orbitals often changes a share by 10 to 60% of itself, and typically moves a centre by 0.1 eV, or by 0.3 for an early metal's d and 0.7 for a metal's p."}, "notes": ["Our DFT code projects the states on free atoms' orbitals, made orthogonal by Löwdin's method, and our own script averages over energy, so counts and shares are approximate.", "A shell's centre is the mean energy of the middle 80% of its filled states, over all its element's atoms, and its marks are the means around their 10% and 90% points. Its count includes its share of the bonds, so a formally empty shell has one too.", "Energies are from the Fermi level, and states are counted down to −12 eV, or −17 for La 5d and Y 4d. A shell may have gaps between its marks, so its centre is a mean and needn't be a level. Weight in a distant band can pull a mark far out, and the centre too.", "Densities of states are of both spins, and are converged to about 5%, except beside narrow peaks and in dips. Those at the Fermi level are averaged over about 0.1 eV, so beside a steep edge they take in its tail.", "The rest of the states lies in shells that aren't named, such as most elements' outer s, or in no orbital, as between the atoms. Most metals' empty p shells aren't projected on, so their neighbours' counts and shares take in part of that weight.", "The d shells of La and Y are wide enough to take in part of the neighbours' states, so their weight in the filled states and at the Fermi level can be too high.", "The f shell of La is empty in the free atom, so its count is mixed in from other states, and its weight in the filled states and at the Fermi level depends much on the projection.", "These states are calculated without spin–orbit coupling, which would split Au 5d."], "structure": {"cell": {"a": 4.986, "c": 25.822}, "sites": [["La", "3a", 0, 0, 0], ["Y", "6c", 0, 0, 0.2387], ["Mg", "3b", 0, 0, 0.5], ["Au", "6c", 0, 0, 0.122], ["Au", "6c", 0, 0, 0.3923]], "relaxed_in": "r²SCAN", "starting_structure": "a calculated one from the Alexandria database"}, "values": {"filled_shells": {"La 5d": {"electrons_per_atom": 2.3, "centre_eV": -2.34, "lower_mark_eV": -5.7, "upper_mark_eV": -0.3}, "La 4f": {"electrons_per_atom": 0.2, "centre_eV": -2.24, "lower_mark_eV": -5.3, "upper_mark_eV": -0.1}, "Y 4d": {"electrons_per_atom": 2.3, "centre_eV": -2.6, "lower_mark_eV": -5.8, "upper_mark_eV": -0.3}, "Au 5d": {"electrons_per_atom": 9.6, "centre_eV": -4.99, "lower_mark_eV": -5.7, "upper_mark_eV": -4.1}}, "states_at_the_fermi_level_per_eV_per_atom": 0.62, "mean_states_per_eV_per_atom_in_ranges_from_the_fermi_level": {"−1.5 to 0 eV": 0.49, "−0.3 to 0 eV": 0.54, "0 to 0.3 eV": 0.52, "0 to 1.5 eV": 0.67}, "shares_at_the_fermi_level_percent": {"Y 4d": 41, "La 5d": 20, "Au 5d": 6, "La 4f": 3, "the rest": 30}, "states_at_the_fermi_level_per_eV_per_atom_of_its_element": {"La 5d": 1.0, "La 4f": 0.13, "Y 4d": 1.0, "Au 5d": 0.078}}, "ground_state": {"method": "r²SCAN", "program": "our DFT code", "energy_above_hull_meV_per_atom": 49, "magnetic_order": "none"}, "notes_on_the_results": {"notes": ["Within 1.5 eV of the Fermi level the density of states, per eV and atom and averaged over about 0.1 eV, is highest (1.00) at the upper end of that range. Within 1.5 eV of the Fermi level it is lowest (0.23) at the lower end of that range."]}, "run_times": {"this_property": ["Our DFT code, r²SCAN single point with density of states (8 atoms, 8×8×8 k-mesh, 16×16×16 k-mesh for the density of states): 23 s on 16 vCPUs (AMD EPYC)."]}}